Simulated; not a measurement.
{"formula": "CeRhAs", "space_group": "Pnma", "property": "relaxed structure and ground state", "method": {"name": "revPBE+D3", "program": "dft", "in_general": "The crystal is relaxed with density functional theory in a plane-wave PAW code, using revPBE+D3, with spin. That is revPBE, a GGA functional, with the D3(BJ) correction for dispersion forces. DFT starts from a learned potential's guess (PET-MAD or PET-OMat) where that lies near the starting structure, and from the starting structure too where the guess goes far. A few collinear magnetic orders are tried wherever a moment survives, and the relaxation keeps the starting symmetry unless such an order lowers it. All this is at 0 K, for perfectly ordered crystals, without zero-point energy, spin–orbit coupling or a Hubbard U."}, "notes": ["Ce's 4f electrons are in the valence. Functionals often place such levels poorly, and we haven't tested revPBE+D3 on them."], "structure": {"cell": {"a": 6.954, "b": 4.329, "c": 7.417}, "sites": [["Ce", "4c", -0.0061, 0.25, 0.2058], ["Rh", "4c", 0.2137, 0.25, 0.5791], ["As", "4c", 0.3011, 0.25, 0.9089]], "relaxed_in": "revPBE+D3", "starting_structure": "a measured one from the Crystallography Open Database", "before_relaxation": {"space_group": "Pnma", "cell": {"a": 7.535, "b": 4.308, "c": 7.365}, "sites": [["Ce", "4c", 0.0018, 0.25, 0.2278], ["Rh", "4c", 0.2212, 0.25, 0.5758], ["As", "4c", 0.2639, 0.25, 0.9125]]}}, "values": {"volume_Å3_per_atom": 18.6, "density_g_per_cm3": 9.46, "formation_energy_eV_per_atom": -1.128, "band_gap_eV": 0.0, "magnetic_order": "none"}, "measured": ["Measured at an unlisted temperature: a = 7.535 Å, b = 4.308 Å and c = 7.365 Å (Journal of Alloys and Compounds 313, 5, 2000; COD 1521878). The relaxed volume is 6.6% smaller. In the measured cell, the relaxed fractional coordinates put every atom within 0.29 Å of its measured place. One Ce atom's 2 nearest Ce in the measured crystal lie at a mean of 3.78 Å, and in the relaxed one the same atoms lie at a mean of 3.54 Å. Either the calculation or the measurement may be at fault, since published coordinates are often much less sure than the cell."], "notes_on_the_results": {"notes": ["Relaxed CeRhAs: space group Pnma, 12 atoms in the primitive cell, 18.60 Å³ per atom, 9.46 g/cm³", "Neighbours: Ce has 6 Rh at 2.87 to 3.16 Å, 6 As at 3.00 to 3.16 Å and 4 Ce (2 at 3.54 and 2 at 3.74 Å) [CeAs₆ octahedron, angles 75 to 105°]. Rh has 4 As (2 at 2.51, 1 at 2.52 and 1 at 2.87 Å) and 6 Ce at 2.87 to 3.16 Å. As has 4 Rh (2 at 2.51, 1 at 2.52 and 1 at 2.87 Å) and 6 Ce at 3.00 to 3.16 Å. The shortest Rh–Rh distance is 3.86 Å.", "DFT ends in this structure both from the starting structure and from a learned potential's guess.", "Formation energy: −1.128 eV per atom, from fcc Ce (space group Fm-3m), fcc Rh (space group Fm-3m) and grey As (space group R-3m).", "Magnetism: no moments. No lower state came from starting with parallel or opposed spins.", "Band gap (revPBE+D3): none, or under 0.05 eV, as the valence and conduction bands touch or nearly do. The density of states at the Fermi level, averaged over about 0.1 eV, is 0.25 per eV per atom."]}, "run_times": {"this_calculation": ["revPBE+D3 single point, 11 runs (12 atoms): from 13 s (160 k-points, light settings) to 6.5 min (144 k-points, spin-polarised, light settings) on 4 vCPUs, summing to 24 min.", "revPBE+D3 single point, 2 runs (24 atoms, spin-polarised, light settings): 55 s (72 k-points) and 57 s (80 k-points) on 16 vCPUs (AMD EPYC).", "revPBE+D3 relaxation, 2 runs (12 atoms): 11 s (168 k-points, 2 steps) and 56 s (160 k-points, 10 steps) on 16 vCPUs (AMD EPYC).", "revPBE+D3 relaxation, 2 runs (12 atoms): 29 s (72 k-points, 2 steps) and 51 s (60 k-points, 7 steps) on 4 vCPUs.", "revPBE+D3 single point with band energies, 2 runs (12 atoms, 192 k-points): 17 s (bands at 199 k-points) and 68 s (bands at 571 k-points) on 16 vCPUs.", "revPBE+D3 single point with band energies (12 atoms, 192 k-points, bands at 14 k-points): 37 s on 4 vCPUs (Intel Xeon).", "s-dftd3, D3 dispersion energies at several volumes (12 atoms): 1 s on 4 vCPUs (Intel Xeon).", "Together these used 2.9 vCPU-hours."]}}